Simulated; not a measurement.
{"formula": "K2CeU2S6", "space_group": "C2/m", "property": "plasma frequency and Fermi velocity", "method": {"name": "r²SCAN+rVV10", "program": "The DFT code and BoltzTraP2 26.3.1", "known_error": "In our tests on 28 metals, its plasma frequencies missed the measured ones by 13% in the median and were mostly too high, most of all in the magnets Fe and FeSn, at 1.7 and 2.6 times the measured."}, "notes": ["BoltzTraP2 interpolated the bands from 1002 irreducible k-points. The sums over the Fermi surface are at 300 K, without spin–orbit coupling, averaged over magnetic domains. The plasma frequency is Drude's, unscreened. All electrons are taken to have one mean free path λ, which isn't calculated. Correlations that make electrons heavier are left out.", "In reality an actinide's 5f bands are much changed by spin–orbit coupling and by correlation, which are left out, so these figures are only a rough guide wherever those bands reach the Fermi level.", "These are the figures of the magnetic order that is given, and can change much with that order.", "Where Ce's 4f states lie at the Fermi level, their correlation can make the real velocity and plasma frequency far lower.", "The remaining notes are on the crystal's structure and ground state.", "r²SCAN leaves the 4f electron of trivalent Ce at the Fermi level, which can make an insulator a metal. A partly filled 4f shell has several states in r²SCAN, and a calculation can end in one that is up to 0.1 eV per atom above the lowest.", "A partly filled 5f shell has several states in r²SCAN, and a calculation can end in one that is up to 0.1 eV per atom above the lowest, with another gap and another ranking of the magnetic orders.", "The ground state's moments on uranium are the spins alone, without the orbital moments that spin–orbit coupling brings. The real moments on uranium, and their order, may be quite different, or they may vanish.", "r²SCAN puts the filled 5f levels of uranium too high and the empty ones too low, which can close a gap, and then makes its magnetic order unreliable.", "r²SCAN+rVV10 can give a metal moments that are too large, or that the real one lacks, and can choose the wrong order."], "caution": "Some of these results are doubtful; see the notes after them.", "values": {"plasma_frequency_eV": 0.31, "rms_fermi_velocity_1e5_m_per_s": 0.86, "resistivity_times_mean_free_path_1e-16_ohm_m2": 508, "lowest_plasma_frequency_eV": 0.04, "highest_plasma_frequency_eV": 0.43, "resistivity_times_mean_free_path_along_best_axis_1e-16_ohm_m2": 264, "resistivity_times_mean_free_path_along_worst_axis_1e-16_ohm_m2": null, "spin_polarisation_of_current_percent": 100}, "structure": {"cell": {"a": 7.115, "b": 12.451, "c": 7.676, "beta": 107.66}, "sites": [["K", "4g", 0, 0.165, 0], ["Ce", "2c", 0, 0, 0.5], ["U", "4h", 0, 0.3346, 0.5], ["S", "4i", 0.2741, 0, 0.2969], ["S", "8j", 0.236, 0.173, 0.7]], "relaxed_in": "r²SCAN+rVV10", "starting_structure": "a calculated one from the Alexandria database"}, "ground_state": {"method": "r²SCAN+rVV10", "program": "dft", "energy_above_hull_meV_per_atom": 39, "magnetic_order": "ferromagnetic", "kind_of_order_is_decided_in_this_method": false}, "notes_on_the_results": {"notes": ["The plasma frequency is 0.43 eV along a, 0.31 along b and 0.04 normal to the ab plane, with a root mean square of 0.31.", "The resistivity times λ is 264 × 10⁻¹⁶ Ω m² along a, 483 along b and 20000 normal to the ab plane, with a harmonic mean of 508. A product of over 999 isn't given as a value, since it is only rough, and the k-mesh's noise can make it far too low.", "The mean plasma frequency is 0.31 eV for the majority spin and 0.00 eV for the minority spin, which add in squares. In these sums the two spins have 0.15 and 0.00 states per eV and atom. With one relaxation time, the current's spin polarisation is 100%, in favour of the majority spin.", "A plasma frequency under 0.2 eV may be mostly the k-mesh's noise.", "In this method it has few carriers, whose number rests on a slight overlap of the bands, so these figures are only rough.", "The remaining notes are on the crystal's structure and ground state.", "The magnetic order is undecided, since no other order was obtained on this structure.", "A distortion to a lower symmetry strains the crystal by up to 0.4% and shifts atoms by up to 0.02 Å, which is averaged out in the structure that is given."]}, "run_times": {"this_property": ["r²SCAN+rVV10 single point with band energies, 10 runs (11 atoms, 294 k-points, spin-polarised): from 61 s (bands at 365 k-points) to 6.3 min (bands at 320 k-points) on 16 vCPUs, summing to 30 min.", "BoltzTraP2, band interpolation and Boltzmann transport, 3 runs (11 atoms, 6 bands): from 3 s (127 irreducible k-points) to 7 s (1,002 irreducible k-points) on 4 vCPUs (AMD EPYC), summing to 13 s.", "Together these used 8.1 vCPU-hours."]}}